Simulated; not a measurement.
{"series": "Selective deposition: MoO₂(acac)₂ [bis(acetylacetonato)dioxomolybdenum], after each inhibitor, on two surfaces. The first is bare TiN(100), and the second is amorphous Al₂O₃ with 7.2 OH per nm²", "what_changes": "the inhibitor", "about": "These values are gathered from the members' own records, and the series may have further members that aren't given here. A pair of members is compared in the methods that have both. The methods disagree on it if two put it in opposite orders, each by more than any stated margin, and it's otherwise too close to tell if one is within that margin. Signs are counted likewise. A percentage is null where the mean size is within the margin. Agreement between methods doesn't show that they're right.", "quantities": [{"quantity": "the inhibitor's binding energy on the first clean surface less that on the second, in eV, which is negative where the first binds it more strongly", "methods_and_checks": ["Plane-wave PAW DFT, on periodic slabs. Learned potentials quenched any glass and proposed the poses and paths, and r²SCAN+rVV10 refined the lowest, so it gives the structures, bond lengths and charges. The other functionals' energies are single points on those structures, with hybrids only where the slab has a gap. A lower pose or path may exist, and only a few sorts of first reaction were searched. This method's transition states missed our check against measurements: r²SCAN+rVV10 put 18 of 19, mostly of small molecules on silicon and metals, lower against the gas than experiments do, and was off by 0.38 eV on average (76% of their mean size, or 3.7 decades in a rate at 250 °C), and rev-vdW-DF2 by 0.30 eV (59%). A second check judged r²SCAN+rVV10's mean errors by pass marks that we fixed beforehand. Its measurements are mostly of small molecules, and its desorptions mostly of weakly bound ones, near 200 K. The 55 free-energy barriers to desorption from metals were 22% off, mostly too high, which passes, but is no better than guessing one value for all (rev-vdW-DF2 was 30% off, mostly too low, and misses). Without Au and Ag r²SCAN+rVV10's error is 32%, which would miss. The 31 on bare oxides and graphite were 18% off, which passes (rev-vdW-DF2 was 29% off, and misses). The 20 prefactors of desorption were 1.5 decades off, mostly too high, which only just passes, but is no better than guessing one value for all. The 16 free-energy barriers to a first reaction on metals were 26% off, mostly too low, which misses (rev-vdW-DF2 was 26% off, mostly too low, and misses). The 14 free-energy barriers to a layer's decomposition on metals were 51% off, mostly too high, which misses, and is no better than guessing one value for all (rev-vdW-DF2 was 50% off, and misses). The worst was four times too high, in a perfect layer that left its fragments no free site, and 3 more layers gave no value. The 10 chances that a precursor reacts at a collision were 4.2 decades off, too high in 8, which misses, and is no better than guessing one value for all (rev-vdW-DF2 was 4.0 decades off, too high in 8, and misses). About half of those references are our estimates from the dose that saturates a face, whereas the calculation is for its best site. The 12 chances that H₂ or CH₄ reacts at a collision with a metal were 1.6 decades off, too high in 12, which passes (rev-vdW-DF2 was 1.0 decades off, too high in 10, and passes). The 43 full layers' densities were 27% off, which misses. On metals the outcome was right for 42 of 43 molecules that react on heating, and 18 of 27 that leave whole, which misses. Another 5 of its slowest cases hadn't ended. No rate was checked for a precursor of Mo, Ru or Hf, on a native oxide, or for any precursor on a layer. These are calculated steps on ideal slabs, and no forecast of whether or where a film grows, even where the methods agree. A rule that we built on such steps called 22 of 50 published cases of selective deposition rightly (44%), where always saying “no selectivity” gets 25."], "members": [{"member": "SiMe₃(NMe₂) [(dimethylamino)trimethylsilane]", "r²SCAN+rVV10": -0.03, "rev-vdW-DF2": 0.06, "optB88-vdW": 0.11}, {"member": "aniline", "r²SCAN+rVV10": 0.1, "rev-vdW-DF2": 0.16, "optB88-vdW": 0.21}], "agreement": {"margin": 0.05, "all methods": {"on_each_member's_sign": {"agree": 1, "disagree": 0, "too_close_to_tell": 1}, "on_each_pair's_order": {"agree": 1, "disagree": 0}}, "rev-vdW-DF2 against r²SCAN+rVV10": {"on_each_member's_sign": {"agree": 1, "disagree": 0, "too_close_to_tell": 1}, "on_each_pair's_order": {"agree": 1, "disagree": 0}, "mean_difference": 0.075, "mean_absolute_difference_as_percent_of_the_mean_size": 115.4, "mean_absolute_difference_in_changes_between_members_as_percent_of_their_mean_size": 23.1}, "optB88-vdW against r²SCAN+rVV10": {"on_each_member's_sign": {"agree": 1, "disagree": 0, "too_close_to_tell": 1}, "on_each_pair's_order": {"agree": 1, "disagree": 0}, "mean_difference": 0.125, "mean_absolute_difference_as_percent_of_the_mean_size": 192.3, "mean_absolute_difference_in_changes_between_members_as_percent_of_their_mean_size": 23.1}}}]}